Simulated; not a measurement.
{"formula": "Mg2Cu7Al12", "space_group": "P-6", "property": "Bader charges", "method": {"name": "r²SCAN, with Bader's analysis of the density", "program": "our DFT code", "known_error": "In our tests on over 100 crystals, our DFT code's and VASP's mean charges of an element differed by 0.01 e in the median, and by about 0.3 e at most, in perchlorates, where our DFT code's match a calculation with all the electrons."}, "notes": ["Sites are numbered by element in the order of the structure's list, and are given only where an element's atoms differ by 0.05 e or more.", "A Bader charge is not an oxidation state: in a salt it's usually smaller, and in an alloy it also counts how the atoms share the space.", "Our own script averages the atoms' charges, and gives any maximum of the density on a bond between two like atoms of a non-metal or metalloid to those atoms.", "Electrons between the atoms, as in an electride, count as an atom's unless the density has a maximum there."], "values": {"mean_charges_e": {"Mg": 1.59, "Cu": -2.46, "Al": 1.17}, "charges_of_unlike_sites_e": {"Cu1": -2.14, "Cu2": -2.37, "Cu3": -2.65, "Al1": 1.15, "Al2": 1.23, "Al3": 1.21, "Al4": 1.08}, "mean_basin_volumes_Å3": {"Mg": 6.3, "Cu": 24.8, "Al": 10.5}}, "structure": {"cell": {"a": 10.611, "c": 3.2}, "sites": [["Mg", "1a", 0, 0, 0], ["Mg", "1d", "1/3", "2/3", 0.5], ["Cu", "1e", "2/3", "1/3", 0], ["Cu", "3j", 0.0876, 0.4671, 0], ["Cu", "3k", 0.2408, 0.1977, 0.5], ["Al", "3j", 0.1104, 0.7095, 0], ["Al", "3j", 0.4027, 0.1678, 0], ["Al", "3k", 0.0513, 0.2689, 0.5], ["Al", "3k", 0.5166, 0.4171, 0.5]], "relaxed_in": "r²SCAN", "starting_structure": "a calculated one from the Alexandria database"}, "ground_state": {"method": "r²SCAN", "program": "our DFT code", "energy_above_hull_meV_per_atom": 78, "magnetic_order": "none"}, "run_times": {"this_property": ["Our DFT code, r²SCAN single point with Bader charges (21 atoms, 400 k-points): 29 s on 16 vCPUs (AMD EPYC)."]}}